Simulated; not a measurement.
{"formula": "Sr3P4O13", "space_group": "P-1", "property": "infrared spectrum", "method": {"name": "r²SCAN, from the harmonic vibrations at Γ and the Born charges", "program": "dft", "known_error": "In our tests of r²SCAN on 200 measured infrared and Raman lines of 41 crystals, half of the frequencies were within 1.6% and nine in ten within 7%, soft ones worst, but no intensity was compared with a measurement."}, "notes": ["By symmetry, the optical modes are 60Ag, seen in Raman spectra alone; and 57Au, seen in infrared spectra alone.", "Only a few kinds of bond are examined in naming a mode's motion, so it may also stretch others.", "The lines are at their harmonic, transverse frequencies. Stability away from Γ wasn't calculated. Intensities are areas, averaged over directions and for a mole of the formula as it's written. A relative one has the largest as 100, and is null where symmetry forbids the line. Only the main shares of the kinetic energy are given.", "The remaining notes are on the crystal's structure and ground state.", "The gap in r²SCAN is typically 20 to 30% too narrow, by our tests."], "caution": "Some of these results are doubtful; see the notes after them.", "values": {"infrared_active_lines": 57, "strongest_line_cm-1": 1083, "its_intensity_km_per_mol": 1702, "total_intensity_km_per_mol": 12617, "highest_polar_longitudinal_frequency_cm-1": 1280, "lines": [{"frequency_cm-1": 41, "symmetry": "Au", "relative_intensity": 3, "raman_active": false, "kinetic_energy": "O 53%, Sr 42%"}, {"frequency_cm-1": 60, "symmetry": "Ag", "relative_intensity": null, "raman_active": true, "kinetic_energy": "Sr 50%, O 39%"}, {"frequency_cm-1": 73, "symmetry": "Au", "relative_intensity": 0, "raman_active": false, "kinetic_energy": "Sr 54%, O 35%"}, {"frequency_cm-1": 80, "symmetry": "Ag", "relative_intensity": null, "raman_active": true, "kinetic_energy": "O 42%, Sr 40%, P 18%"}, {"frequency_cm-1": 85, "symmetry": "Ag", "relative_intensity": null, "raman_active": true, "kinetic_energy": "Sr 63%, O 29%"}, {"frequency_cm-1": 89, "symmetry": "Ag", "relative_intensity": null, "raman_active": true, "kinetic_energy": "Sr 64%, O 26%"}, {"frequency_cm-1": 96, "symmetry": "Ag", "relative_intensity": null, "raman_active": true, "kinetic_energy": "Sr 62%, O 29%"}, {"frequency_cm-1": 103, "symmetry": "Ag", "relative_intensity": null, "raman_active": true, "kinetic_energy": "Sr 63%, O 31%"}, {"frequency_cm-1": 104, "symmetry": "Au", "relative_intensity": 0, "raman_active": false, "kinetic_energy": "Sr 62%, O 32%"}, {"frequency_cm-1": 108, "symmetry": "Au", "relative_intensity": 2, "raman_active": false, "kinetic_energy": "Sr 62%, O 32%"}, {"frequency_cm-1": 108, "symmetry": "Au", "relative_intensity": 0, "raman_active": false, "kinetic_energy": "Sr 50%, O 39%"}, {"frequency_cm-1": 111, "symmetry": "Ag", "relative_intensity": null, "raman_active": true, "kinetic_energy": "O 44%, Sr 39%, P 17%"}, {"frequency_cm-1": 112, "symmetry": "Au", "relative_intensity": 2, "raman_active": false, "kinetic_energy": "Sr 58%, O 32%"}, {"frequency_cm-1": 113, "symmetry": "Ag", "relative_intensity": null, "raman_active": true, "kinetic_energy": "Sr 63%, O 28%"}, {"frequency_cm-1": 121, "symmetry": "Ag", "relative_intensity": null, "raman_active": true, "kinetic_energy": "Sr 64%, O 27%"}, {"frequency_cm-1": 122, "symmetry": "Au", "relative_intensity": 8, "raman_active": false, "kinetic_energy": "Sr 43%, O 42%, P 15%"}, {"frequency_cm-1": 128, "symmetry": "Ag", "relative_intensity": null, "raman_active": true, "kinetic_energy": "O 46%, Sr 39%"}, {"frequency_cm-1": 133, "symmetry": "Au", "relative_intensity": 4, "raman_active": false, "kinetic_energy": "Sr 44%, O 43%"}, {"frequency_cm-1": 137, "symmetry": "Ag", "relative_intensity": null, "raman_active": true, "kinetic_energy": "O 47%, Sr 36%, P 16%"}, {"frequency_cm-1": 141, "symmetry": "Au", "relative_intensity": 8, "raman_active": false, "kinetic_energy": "O 54%, Sr 27%, P 20%"}, {"frequency_cm-1": 143, "symmetry": "Ag", "relative_intensity": null, "raman_active": true, "kinetic_energy": "O 49%, Sr 40%"}, {"frequency_cm-1": 146, "symmetry": "Au", "relative_intensity": 2, "raman_active": false, "kinetic_energy": "O 41%, Sr 41%, P 18%"}, {"frequency_cm-1": 148, "symmetry": "Ag", "relative_intensity": null, "raman_active": true, "kinetic_energy": "O 54%, Sr 30%, P 16%"}, {"frequency_cm-1": 152, "symmetry": "Ag", "relative_intensity": null, "raman_active": true, "kinetic_energy": "O 52%, Sr 35%"}, {"frequency_cm-1": 154, "symmetry": "Ag", "relative_intensity": null, "raman_active": true, "kinetic_energy": "O 56%, Sr 24%, P 20%"}, {"frequency_cm-1": 155, "symmetry": "Au", "relative_intensity": 2, "raman_active": false, "kinetic_energy": "O 66%, Sr 26%", "motion": "bends P₄O₁₃ groups"}, {"frequency_cm-1": 158, "symmetry": "Au", "relative_intensity": 3, "raman_active": false, "kinetic_energy": "O 62%, Sr 27%"}, {"frequency_cm-1": 161, "symmetry": "Ag", "relative_intensity": null, "raman_active": true, "kinetic_energy": "Sr 53%, O 43%"}, {"frequency_cm-1": 165, "symmetry": "Ag", "relative_intensity": null, "raman_active": true, "kinetic_energy": "O 74%", "motion": "bends P₄O₁₃ groups"}, {"frequency_cm-1": 167, "symmetry": "Au", "relative_intensity": 1, "raman_active": false, "kinetic_energy": "O 49%, Sr 45%"}, {"frequency_cm-1": 169, "symmetry": "Au", "relative_intensity": 5, "raman_active": false, "kinetic_energy": "Sr 46%, O 44%"}, {"frequency_cm-1": 172, "symmetry": "Au", "relative_intensity": 6, "raman_active": false, "kinetic_energy": "O 62%, Sr 25%"}, {"frequency_cm-1": 176, "symmetry": "Ag", "relative_intensity": null, "raman_active": true, "kinetic_energy": "O 62%, Sr 23%"}, {"frequency_cm-1": 181, "symmetry": "Au", "relative_intensity": 5, "raman_active": false, "kinetic_energy": "O 70%, Sr 19%", "motion": "bends P₄O₁₃ groups"}, {"frequency_cm-1": 187, "symmetry": "Au", "relative_intensity": 10, "raman_active": false, "kinetic_energy": "O 54%, Sr 31%, P 15%"}, {"frequency_cm-1": 191, "symmetry": "Ag", "relative_intensity": null, "raman_active": true, "kinetic_energy": "O 57%, Sr 28%"}, {"frequency_cm-1": 200, "symmetry": "Ag", "relative_intensity": null, "raman_active": true, "kinetic_energy": "O 62%, Sr 20%, P 17%"}, {"frequency_cm-1": 201, "symmetry": "Ag", "relative_intensity": null, "raman_active": true, "kinetic_energy": "O 73%, P 15%", "motion": "bends P₄O₁₃ groups"}, {"frequency_cm-1": 202, "symmetry": "Au", "relative_intensity": 9, "raman_active": false, "kinetic_energy": "O 61%, Sr 26%", "motion": "bends P₄O₁₃ groups"}, {"frequency_cm-1": 211, "symmetry": "Au", "relative_intensity": 8, "raman_active": false, "kinetic_energy": "O 72%, Sr 18%", "motion": "bends P₄O₁₃ groups"}, {"frequency_cm-1": 215, "symmetry": "Ag", "relative_intensity": null, "raman_active": true, "kinetic_energy": "O 68%, P 16%, Sr 16%", "motion": "bends P₄O₁₃ groups"}, {"frequency_cm-1": 218, "symmetry": "Au", "relative_intensity": 1, "raman_active": false, "kinetic_energy": "O 85%", "motion": "bends P₄O₁₃ groups"}, {"frequency_cm-1": 220, "symmetry": "Au", "relative_intensity": 5, "raman_active": false, "kinetic_energy": "O 77%", "motion": "bends P₄O₁₃ groups"}, {"frequency_cm-1": 222, "symmetry": "Ag", "relative_intensity": null, "raman_active": true, "kinetic_energy": "O 78%", "motion": "bends P₄O₁₃ groups"}, {"frequency_cm-1": 240, "symmetry": "Ag", "relative_intensity": null, "raman_active": true, "kinetic_energy": "O 80%, P 16%", "motion": "bends P₄O₁₃ groups"}, {"frequency_cm-1": 263, "symmetry": "Au", "relative_intensity": 0, "raman_active": false, "kinetic_energy": "O 87%", "motion": "bends P₄O₁₃ groups"}, {"frequency_cm-1": 283, "symmetry": "Ag", "relative_intensity": null, "raman_active": true, "kinetic_energy": "O 91%", "motion": "bends P₄O₁₃ groups"}, {"frequency_cm-1": 312, "symmetry": "Au", "relative_intensity": 1, "raman_active": false, "kinetic_energy": "O 94%", "motion": "bends P₄O₁₃ groups"}, {"frequency_cm-1": 316, "symmetry": "Ag", "relative_intensity": null, "raman_active": true, "kinetic_energy": "O 96%", "motion": "bends P₄O₁₃ groups"}, {"frequency_cm-1": 323, "symmetry": "Au", "relative_intensity": 0, "raman_active": false, "kinetic_energy": "O 91%", "motion": "bends P₄O₁₃ groups"}, {"frequency_cm-1": 331, "symmetry": "Ag", "relative_intensity": null, "raman_active": true, "kinetic_energy": "O 93%", "motion": "bends P₄O₁₃ groups"}, {"frequency_cm-1": 344, "symmetry": "Ag", "relative_intensity": null, "raman_active": true, "kinetic_energy": "O 91%", "motion": "bends P₄O₁₃ groups"}, {"frequency_cm-1": 345, "symmetry": "Au", "relative_intensity": 0, "raman_active": false, "kinetic_energy": "O 91%", "motion": "bends P₄O₁₃ groups"}, {"frequency_cm-1": 346, "symmetry": "Ag", "relative_intensity": null, "raman_active": true, "kinetic_energy": "O 90%", "motion": "bends P₄O₁₃ groups"}, {"frequency_cm-1": 352, "symmetry": "Au", "relative_intensity": 0, "raman_active": false, "kinetic_energy": "O 90%", "motion": "bends P₄O₁₃ groups"}, {"frequency_cm-1": 356, "symmetry": "Au", "relative_intensity": 1, "raman_active": false, "kinetic_energy": "O 87%", "motion": "bends P₄O₁₃ groups"}, {"frequency_cm-1": 358, "symmetry": "Ag", "relative_intensity": null, "raman_active": true, "kinetic_energy": "O 89%", "motion": "bends P₄O₁₃ groups"}, {"frequency_cm-1": 359, "symmetry": "Ag", "relative_intensity": null, "raman_active": true, "kinetic_energy": "O 87%", "motion": "bends P₄O₁₃ groups"}, {"frequency_cm-1": 362, "symmetry": "Au", "relative_intensity": 0, "raman_active": false, "kinetic_energy": "O 88%", "motion": "bends P₄O₁₃ groups"}, {"frequency_cm-1": 380, "symmetry": "Ag", "relative_intensity": null, "raman_active": true, "kinetic_energy": "O 80%, P 20%", "motion": "bends P₄O₁₃ groups"}, {"frequency_cm-1": 382, "symmetry": "Au", "relative_intensity": 0, "raman_active": false, "kinetic_energy": "O 81%, P 19%", "motion": "bends P₄O₁₃ groups"}, {"frequency_cm-1": 435, "symmetry": "Ag", "relative_intensity": null, "raman_active": true, "kinetic_energy": "O 97%", "motion": "bends P₄O₁₃ groups"}, {"frequency_cm-1": 435, "symmetry": "Au", "relative_intensity": 0, "raman_active": false, "kinetic_energy": "O 89%", "motion": "bends P₄O₁₃ groups"}, {"frequency_cm-1": 442, "symmetry": "Au", "relative_intensity": 3, "raman_active": false, "kinetic_energy": "O 96%", "motion": "bends P₄O₁₃ groups"}, {"frequency_cm-1": 448, "symmetry": "Ag", "relative_intensity": null, "raman_active": true, "kinetic_energy": "O 89%", "motion": "bends P₄O₁₃ groups"}, {"frequency_cm-1": 473, "symmetry": "Au", "relative_intensity": 30, "raman_active": false, "kinetic_energy": "O 70%, P 30%", "motion": "bends P₄O₁₃ groups"}, {"frequency_cm-1": 483, "symmetry": "Ag", "relative_intensity": null, "raman_active": true, "kinetic_energy": "O 81%, P 18%", "motion": "bends P₄O₁₃ groups"}, {"frequency_cm-1": 486, "symmetry": "Ag", "relative_intensity": null, "raman_active": true, "kinetic_energy": "O 81%, P 19%", "motion": "bends P₄O₁₃ groups"}, {"frequency_cm-1": 494, "symmetry": "Au", "relative_intensity": 3, "raman_active": false, "kinetic_energy": "O 80%, P 19%", "motion": "bends P₄O₁₃ groups"}, {"frequency_cm-1": 502, "symmetry": "Au", "relative_intensity": 47, "raman_active": false, "kinetic_energy": "O 71%, P 29%", "motion": "bends P₄O₁₃ groups"}, {"frequency_cm-1": 503, "symmetry": "Ag", "relative_intensity": null, "raman_active": true, "kinetic_energy": "O 73%, P 27%", "motion": "bends P₄O₁₃ groups"}, {"frequency_cm-1": 512, "symmetry": "Au", "relative_intensity": 16, "raman_active": false, "kinetic_energy": "O 74%, P 26%", "motion": "bends P₄O₁₃ groups"}, {"frequency_cm-1": 514, "symmetry": "Ag", "relative_intensity": null, "raman_active": true, "kinetic_energy": "O 74%, P 26%", "motion": "bends P₄O₁₃ groups"}, {"frequency_cm-1": 518, "symmetry": "Au", "relative_intensity": 0, "raman_active": false, "kinetic_energy": "O 66%, P 34%", "motion": "bends P₄O₁₃ groups"}, {"frequency_cm-1": 523, "symmetry": "Au", "relative_intensity": 6, "raman_active": false, "kinetic_energy": "O 74%, P 26%", "motion": "bends P₄O₁₃ groups"}, {"frequency_cm-1": 533, "symmetry": "Ag", "relative_intensity": null, "raman_active": true, "kinetic_energy": "O 70%, P 30%", "motion": "bends P₄O₁₃ groups"}, {"frequency_cm-1": 540, "symmetry": "Ag", "relative_intensity": null, "raman_active": true, "kinetic_energy": "O 65%, P 34%", "motion": "bends P₄O₁₃ groups"}, {"frequency_cm-1": 552, "symmetry": "Au", "relative_intensity": 8, "raman_active": false, "kinetic_energy": "O 78%, P 21%", "motion": "bends P₄O₁₃ groups"}, {"frequency_cm-1": 555, "symmetry": "Au", "relative_intensity": 4, "raman_active": false, "kinetic_energy": "O 79%, P 20%", "motion": "bends P₄O₁₃ groups"}, {"frequency_cm-1": 560, "symmetry": "Ag", "relative_intensity": null, "raman_active": true, "kinetic_energy": "O 75%, P 25%", "motion": "bends P₄O₁₃ groups"}, {"frequency_cm-1": 567, "symmetry": "Ag", "relative_intensity": null, "raman_active": true, "kinetic_energy": "O 79%, P 20%", "motion": "bends P₄O₁₃ groups"}, {"frequency_cm-1": 581, "symmetry": "Au", "relative_intensity": 2, "raman_active": false, "kinetic_energy": "O 76%, P 23%", "motion": "bends P₄O₁₃ groups"}, {"frequency_cm-1": 583, "symmetry": "Ag", "relative_intensity": null, "raman_active": true, "kinetic_energy": "O 80%, P 20%", "motion": "bends P₄O₁₃ groups"}, {"frequency_cm-1": 597, "symmetry": "Ag", "relative_intensity": null, "raman_active": true, "kinetic_energy": "O 76%, P 23%", "motion": "bends P₄O₁₃ groups"}, {"frequency_cm-1": 599, "symmetry": "Au", "relative_intensity": 2, "raman_active": false, "kinetic_energy": "O 79%, P 21%", "motion": "bends P₄O₁₃ groups"}, {"frequency_cm-1": 657, "symmetry": "Au", "relative_intensity": 1, "raman_active": false, "kinetic_energy": "P 54%, O 46%", "motion": "stretches P–O"}, {"frequency_cm-1": 664, "symmetry": "Ag", "relative_intensity": null, "raman_active": true, "kinetic_energy": "P 53%, O 47%", "motion": "stretches P–O symmetrically"}, {"frequency_cm-1": 724, "symmetry": "Au", "relative_intensity": 33, "raman_active": false, "kinetic_energy": "O 52%, P 48%", "motion": "stretches P–O"}, {"frequency_cm-1": 743, "symmetry": "Ag", "relative_intensity": null, "raman_active": true, "kinetic_energy": "O 53%, P 47%", "motion": "stretches P–O"}, {"frequency_cm-1": 769, "symmetry": "Au", "relative_intensity": 2, "raman_active": false, "kinetic_energy": "P 57%, O 43%", "motion": "stretches P–O"}, {"frequency_cm-1": 786, "symmetry": "Ag", "relative_intensity": null, "raman_active": true, "kinetic_energy": "P 57%, O 42%", "motion": "stretches P–O"}, {"frequency_cm-1": 916, "symmetry": "Au", "relative_intensity": 85, "raman_active": false, "kinetic_energy": "O 84%, P 16%", "motion": "stretches P–O antisymmetrically"}, {"frequency_cm-1": 917, "symmetry": "Ag", "relative_intensity": null, "raman_active": true, "kinetic_energy": "O 82%, P 18%", "motion": "stretches P–O antisymmetrically"}, {"frequency_cm-1": 948, "symmetry": "Au", "relative_intensity": 6, "raman_active": false, "kinetic_energy": "O 82%, P 18%", "motion": "stretches P–O"}, {"frequency_cm-1": 956, "symmetry": "Ag", "relative_intensity": null, "raman_active": true, "kinetic_energy": "O 79%, P 21%", "motion": "stretches P–O"}, {"frequency_cm-1": 1000, "symmetry": "Au", "relative_intensity": 18, "raman_active": false, "kinetic_energy": "O 89%", "motion": "stretches P–O"}, {"frequency_cm-1": 1004, "symmetry": "Ag", "relative_intensity": null, "raman_active": true, "kinetic_energy": "O 92%", "motion": "stretches P–O"}, {"frequency_cm-1": 1015, "symmetry": "Au", "relative_intensity": 4, "raman_active": false, "kinetic_energy": "O 86%", "motion": "stretches P–O"}, {"frequency_cm-1": 1016, "symmetry": "Ag", "relative_intensity": null, "raman_active": true, "kinetic_energy": "O 88%", "motion": "stretches P–O"}, {"frequency_cm-1": 1051, "symmetry": "Au", "relative_intensity": 58, "raman_active": false, "kinetic_energy": "O 87%", "motion": "stretches P–O"}, {"frequency_cm-1": 1060, "symmetry": "Ag", "relative_intensity": null, "raman_active": true, "kinetic_energy": "O 78%, P 22%", "motion": "stretches P–O"}, {"frequency_cm-1": 1083, "symmetry": "Au", "relative_intensity": 100, "raman_active": false, "kinetic_energy": "O 59%, P 41%", "motion": "stretches P–O antisymmetrically"}, {"frequency_cm-1": 1092, "symmetry": "Ag", "relative_intensity": null, "raman_active": true, "kinetic_energy": "O 60%, P 40%", "motion": "stretches P–O antisymmetrically"}, {"frequency_cm-1": 1099, "symmetry": "Ag", "relative_intensity": null, "raman_active": true, "kinetic_energy": "O 74%, P 26%", "motion": "stretches P–O"}, {"frequency_cm-1": 1102, "symmetry": "Au", "relative_intensity": 20, "raman_active": false, "kinetic_energy": "O 72%, P 28%", "motion": "stretches P–O"}, {"frequency_cm-1": 1108, "symmetry": "Au", "relative_intensity": 17, "raman_active": false, "kinetic_energy": "O 58%, P 42%", "motion": "stretches P–O antisymmetrically"}, {"frequency_cm-1": 1117, "symmetry": "Ag", "relative_intensity": null, "raman_active": true, "kinetic_energy": "O 59%, P 40%", "motion": "stretches P–O antisymmetrically"}, {"frequency_cm-1": 1132, "symmetry": "Ag", "relative_intensity": null, "raman_active": true, "kinetic_energy": "O 70%, P 30%", "motion": "stretches P–O symmetrically"}, {"frequency_cm-1": 1137, "symmetry": "Au", "relative_intensity": 0, "raman_active": false, "kinetic_energy": "O 69%, P 31%", "motion": "stretches P–O symmetrically"}, {"frequency_cm-1": 1150, "symmetry": "Ag", "relative_intensity": null, "raman_active": true, "kinetic_energy": "O 56%, P 44%", "motion": "stretches P–O antisymmetrically"}, {"frequency_cm-1": 1155, "symmetry": "Au", "relative_intensity": 81, "raman_active": false, "kinetic_energy": "O 57%, P 43%", "motion": "stretches P–O antisymmetrically"}, {"frequency_cm-1": 1164, "symmetry": "Ag", "relative_intensity": null, "raman_active": true, "kinetic_energy": "O 56%, P 44%", "motion": "stretches P–O antisymmetrically"}, {"frequency_cm-1": 1188, "symmetry": "Au", "relative_intensity": 17, "raman_active": false, "kinetic_energy": "O 55%, P 45%", "motion": "stretches P–O antisymmetrically"}, {"frequency_cm-1": 1220, "symmetry": "Ag", "relative_intensity": null, "raman_active": true, "kinetic_energy": "O 55%, P 45%", "motion": "stretches P–O antisymmetrically"}, {"frequency_cm-1": 1222, "symmetry": "Au", "relative_intensity": 77, "raman_active": false, "kinetic_energy": "O 55%, P 45%", "motion": "stretches P–O antisymmetrically"}, {"frequency_cm-1": 1232, "symmetry": "Ag", "relative_intensity": null, "raman_active": true, "kinetic_energy": "O 56%, P 44%", "motion": "stretches P–O antisymmetrically"}, {"frequency_cm-1": 1248, "symmetry": "Au", "relative_intensity": 6, "raman_active": false, "kinetic_energy": "O 56%, P 44%", "motion": "stretches P–O antisymmetrically"}]}, "structure": {"cell": {"a": 7.285, "b": 7.732, "c": 10.184, "alpha": 102.32, "beta": 103.46, "gamma": 94.49}, "sites": [["Sr", "2i", 0.2074, 0.2173, 0.1374], ["Sr", "2i", 0.2528, 0.0223, 0.7591], ["Sr", "2i", 0.2852, 0.7703, 0.376], ["P", "2i", 0.1365, 0.4612, 0.86], ["P", "2i", 0.1698, 0.1914, 0.4884], ["P", "2i", 0.3249, 0.8111, 0.0241], ["P", "2i", 0.361, 0.538, 0.6545], ["O", "2i", 0.0273, 0.1799, 0.5737], ["O", "2i", 0.0442, 0.4864, 0.2141], ["O", "2i", 0.095, 0.129, 0.3325], ["O", "2i", 0.1248, 0.2821, 0.8936], ["O", "2i", 0.1635, 0.9003, 0.9521], ["O", "2i", 0.2349, 0.6027, 1.002], ["O", "2i", 0.2395, 0.4049, 0.5157], ["O", "2i", 0.2935, 0.4669, 0.7743], ["O", "2i", 0.3163, 0.7202, 0.6418], ["O", "2i", 0.3464, 0.1065, 0.5433], ["O", "2i", 0.3772, 0.8851, 0.181], ["O", "2i", 0.4332, 0.4865, 0.3181], ["O", "2i", 0.4948, 0.808, 0.9633]], "relaxed_in": "r²SCAN", "starting_structure": "a measured one from the Crystallography Open Database"}, "ground_state": {"method": "r²SCAN", "program": "dft", "energy_above_hull_meV_per_atom": 0, "magnetic_order": "none"}, "notes_on_the_results": {"notes": ["The second strongest line, at 916 cm⁻¹, is 85% as strong as the strongest, so a small error could make them change places.", "The Born charges, as means over directions and each element's atoms, are 2.56 for Sr, 3.43 for P and −1.65 for O. A line's dipole needn't follow from the mean Born charges, since their principal values run from −3.34 to −0.91 for O."]}, "run_times": {"this_property": ["r²SCAN DFPT Γ-point phonons, permittivity and Born charges with their ground state (40 atoms, 24 k-points, further k-points of its own for the field's response): 2.7 min on 16 vCPUs (AMD EPYC)."]}}